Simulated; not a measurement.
{"material": "perovskite SrHfO₃ with 1 Ga for Hf and 1 Nb for Hf in 8 formula units, in the lowest arrangement found, stress-free", "wanted": "its permittivity, soft modes and gap, as a capacitor's dielectric", "series": ["perovskite SrMO₃ with 1 Ga for M and 1 Nb for M in 8 formula units, in the lowest arrangement found, stress-free: M changes", "perovskite SrHfO₃ with 1 M for Hf and 1 Nb for Hf in 8 formula units, in the lowest arrangement found, stress-free: M changes", "perovskite SrHfO₃ with 1 Ga for Hf and 1 M for Hf in 8 formula units, in the lowest arrangement found, stress-free: M changes", "perovskite SrHfO₃ with 1 Ga for Hf in 8 formula units, made neutral, in the lowest arrangement found, stress-free: what makes it neutral changes", "perovskite AHfO₃ with 1 Ga for Hf and 1 Nb for Hf in 8 formula units, in the lowest arrangement found, stress-free: A changes"], "method": "Plane-wave PAW DFT in VASP 6.6.1 (a patched build, r10 and r13), at 0 K and without spin, in a neutral periodic cell, Sr₈Hf₆GaNbO₂₄. It has a cutoff of 600 eV, mostly the GW potentials, a correction for Pulay stress, and 8 k-points, moved a quarter of a step off Γ. The learned potential PET-MAD relaxed all 3 distinct arrangements of the added and missing atoms. It then searched for distortions from 40 shaken starts, and PBEsol relaxed its lowest 3 minima and went on from the lowest. As the cell repeats, its added Nb and Ga atoms form endless rows of sites under 4 Å apart. Each functional relaxed the atoms and the lattice itself, and went on downhill wherever a vibration at Γ was unstable, alone or with a strain, whose stiffness was taken from the learned potential. So only distortions with this cell's period were tried. Force constants are by central differences: along all 117 directions in PBEsol, and along the soft and polar ones (24 in r²SCAN+rVV10 and 24 in the LDA) in the others, with PBEsol's between the rest. Optical permittivities and Born charges are by perturbation theory, which VASP doesn't have for meta-GGAs. So each permittivity that is labelled r²SCAN+rVV10 has that functional's structure and forces, but PBEsol's optical part and Born charges on that structure. For fields of 1 MV/cm, the atoms are relaxed at fixed strain under the field's forces on their zero-field Born charges, with the symmetry that the field leaves. Gaps are on a finer mesh through Γ. A hybrid's is for the r²SCAN+rVV10 structure, as PBEsol's gap there plus the hybrid's change from it on a coarse mesh. The dielectric-dependent hybrid is PBE0 with its share of exact exchange set to 1 over PBEsol's mean optical permittivity there. In r²SCAN+rVV10 the force on an atom of Ga has a numerical ripple as it crosses the real-space grid. That was measured by sliding the whole crystal rigidly, at one k-point, and taken off the force constants, though some of it remains in the structure and in the values in a field. ", "definitions": "Permittivities are relative and at fixed strain, for one domain with classical ions at 0 K, and have no part from moving walls, hopping defects or carriers. a, b and c are the conventional axes of the ideal perovskite structure, as this cell deforms them. Where it shears them, values along a, b and c are along the three perpendicular directions that lie nearest to them. A mean is a third of the trace. A numerical range is for every force constant being 0.1 eV/Å² stiffer or softer, and a permittivity is given as over a value where a direction that carries a dipole is too flat to resolve. The permittivity between two fields is the change in electric displacement over the change in field, each applied to the relaxed cell. An axis's soft mode is the lowest transverse vibration that gives at least a tenth of the ions' permittivity along it, or else the one that gives most. Where several give about a tenth, a slight change in the forces can change which that is. A negative frequency is an imaginary one. A polar distortion is one that allows a polarisation which the ions on their ideal sites wouldn't, and may be only a dopant's off-centring. Shifts are from the nearest ideal sites, less the anions' mean shift. Their polarisation has no part from the electrons, and includes that of the atoms that move around a dopant or vacancy, which isn't ferroelectricity. Space groups hold within 0.012 Å, and coordinations are Hoppe's effective ones. A cell's framework is the bonds of the cations on Hf's sites, up to 1.3 times each one's mean length. The cell counts as its phase while it keeps most of the ideal framework's bonds, gains few others, and keeps roughly its shape, so it may be tilted, distorted, or rebuilt around a dopant.", "known_errors": ["Against measurements, where the first method is judged by marks that were set beforehand. In these checks alone, a cell with any polar distortion counts as having a 1/ε of 0, since none of the measured crystals is ferroelectric.", "1/ε of zirconates, hafnates, scandates and like perovskites at room temperature, in r²SCAN+rVV10, PBEsol and the LDA: 22 values are off by a mean 10%, 13% and 11%, or with signs −2.5%, −8% and −2.3% (mark 20%). That passes.", "1/ε between undoped oxides or their axes, in r²SCAN+rVV10, PBEsol and the LDA: 20 changes are off by 23%, 24% and 26% of their mean size (mark 50%); the sign is right in 20, 20 and 20 of 20 (mark 80%). That passes. Scored again afterwards, with each polar cell's own permittivity: 20 changes are off by 24%, 26% and 26% of their mean size; the sign is right in 20, 19 and 20 of 20.", "1/ε with doping or alloying, in rutile, perovskites and MgO, where Al in rutile has only a sign, in r²SCAN+rVV10, PBEsol and the LDA: 7 changes are off by 132%, 122% and 136% of their mean size (mark 50%); the sign is right in 8, 5 and 7 of 10 (mark 80%). That misses. Scored again afterwards, with each polar cell's own permittivity: 7 changes are off by 62%, 72% and 63% of their mean size; the sign is right in 8, 6 and 7 of 10.", "The permittivity in a field has no check against measurements for such oxides.", "Undoped oxides' soft modes at room temperature, in r²SCAN+rVV10, PBEsol and the LDA: 11 values are off by a mean 17%, 27% and 15%, or with signs −14%, −27% and −9% (mark 15%). That misses.", "Undoped oxides' lattice constants at room temperature, in r²SCAN+rVV10, PBEsol and the LDA: 12 values are off by a mean 0.2%, 0.3% and 1.2%, or with signs −0.2%, −0.3% and −1.2% (mark 0.5%). That passes.", "Undoped oxides' optical permittivity, which for the first method is PBEsol's on its structure, in r²SCAN+rVV10, PBEsol and the LDA: 7 values are off by a mean 15%, 16% and 15%, or with signs 15%, 16% and 15% (mark 10%). That misses.", "Undoped oxides' gaps, mostly optical ones, in HSE06, the dielectric-dependent hybrid, r²SCAN+rVV10, PBEsol and the LDA: 18 values are off by a mean 8%, 6%, 29%, 42% and 40%, or with signs −2.6%, 3.0%, −29%, −42% and −40% (mark 10%); 11 changes are off by 38%, 20%, 38%, 48% and 43% of their mean size (mark 50%); the sign is right in 10, 11, 10, 9 and 10 of 11 (mark 80%). That passes.", "A ferroelectric cell's permittivity is that of one frozen domain. So a dopant or strain that makes it more polar can lower it here, and yet raise it at room temperature, by bringing the Curie point nearer. No such permittivity has a check against measurements.", "A finer k-mesh moved a soft mode's force constant by up to 0.1 eV/Å² in rutile, anatase and SrTiO₃, which is about 3% of a permittivity of 100, and 30% of one of 1,000. Equivalent axes can differ by as much. Four cases were repeated whole on finer meshes, which moved their gaps by under 1%.", "In the first 63 repeats in Quantum ESPRESSO, with other potentials, PBEsol's 1/ε differed by a median 3%. Soft crystals differed more: KTaO₃'s permittivity was about 330 here and 2,500 there, and BaO's 109 and 75.", "A doped cell is one arrangement, and not an average over them. So the arrangement, and the cell's shape, can decide the sign of a change, and of a trend with the share.", "The learned potential slightly favours polar forms. Of the first 135 cells that were searched again from another seed, two ended lower, by 1 and 4 meV per formula unit. "], "static_permittivity_along_a_b_c": {"r²SCAN+rVV10": [32.2, 34.3, 34.0], "PBEsol": [33.9, 37.2, 36.2], "LDA": [30.8, 33.6, 33.1]}, "mean_static_permittivity": {"r²SCAN+rVV10": 33.5, "PBEsol": 35.8, "LDA": 32.5}, "principal_static_permittivities": {"r²SCAN+rVV10": [28.4, 30.5, 41.7], "PBEsol": [30.6, 33.3, 43.4], "LDA": [28.0, 30.0, 39.6]}, "optical_permittivity_along_a_b_c": {"PBEsol on the r²SCAN+rVV10 structure": [4.58, 4.55, 4.57], "PBEsol": [4.58, 4.55, 4.57], "LDA": [4.59, 4.57, 4.58]}, "along b (the most polarisable axis in PBEsol)": {"static_permittivity's_numerical_range": {"r²SCAN+rVV10": [33.2, 35.6], "PBEsol": [35.9, 38.7], "LDA": [32.5, 34.9]}, "permittivity_between_fields_of_±1_MV_per_cm": {"r²SCAN+rVV10": 34.4, "PBEsol": 37.5, "LDA": 33.8}, "polarisation_gained_in_each_field_uC_per_cm2": {"r²SCAN+rVV10": [2.96, 2.96], "PBEsol": [3.23, 3.23], "LDA": [2.9, 2.9]}, "energy_stored_in_each_field_J_per_cm3": {"r²SCAN+rVV10": [1.48, 1.48], "PBEsol": [1.62, 1.62], "LDA": [1.45, 1.45]}}, "soft_mode_along_a_b_c_per_cm": {"r²SCAN+rVV10": [187, 194, 250], "PBEsol": [179, 163, 129], "LDA": [184, 82, 184]}, "its_share_of_the_ions'_permittivity": {"r²SCAN+rVV10": [0.13, 0.15, 0.11], "PBEsol": [0.17, 0.14, 0.08], "LDA": [0.15, 0.1, 0.1]}, "the_cell's_lowest_and_highest_optical_vibration_per_cm": {"PBEsol": [68, 822]}, "gap_eV": {"r²SCAN+rVV10": 3.48, "PBEsol": 3.1, "LDA": 3.13, "HSE06": 4.55, "dielectric-dependent hybrid": 5.03}, "dielectric-dependent_hybrid's_share_of_exact_exchange": 0.219, "space_group": {"r²SCAN+rVV10": "P-1", "PBEsol": "P-1", "LDA": "P-1"}, "a_b_c_A": {"r²SCAN+rVV10": [4.042, 4.048, 4.04], "PBEsol": [4.039, 4.046, 4.036], "LDA": [4.004, 4.009, 4.001]}, "angles_deg": {"r²SCAN+rVV10": [90.0, 90.0, 89.9], "PBEsol": [90.0, 90.2, 90.0], "LDA": [90.0, 90.2, 90.0]}, "volume_per_formula_unit_A3": {"r²SCAN+rVV10": 66.1, "PBEsol": 65.95, "LDA": 64.23}, "mean_polar_shift_of_Hf_along_a_b_c_A": {"r²SCAN+rVV10": [0.0, 0.0, 0.0], "PBEsol": [0.0, 0.0, 0.0], "LDA": [0.0, 0.0, 0.0]}, "mean_angle_at_the_anions_that_join_octahedra_deg": {"r²SCAN+rVV10": 160.3, "PBEsol": 158.8, "LDA": 158.0}, "what_explains_them_in_r²SCAN+rVV10": {"by_element": {"Sr": {"mean_bond_A": 2.709, "shortest_bond_A": 2.493, "coordination": 8.9, "largest_shift_A": 0.18, "mean_PBEsol_born_charge_along_a_b_c_e": [2.55, 2.51, 2.54]}, "Hf": {"mean_bond_A": 2.07, "shortest_bond_A": 2.053, "coordination": 6.0, "largest_shift_A": 0.0, "mean_PBEsol_born_charge_along_a_b_c_e": [5.75, 5.73, 5.76]}, "Nb": {"mean_bond_A": 1.989, "shortest_bond_A": 1.973, "coordination": 6.0, "largest_shift_A": 0.0, "mean_PBEsol_born_charge_along_a_b_c_e": [7.21, 6.54, 7.12]}, "Ga": {"mean_bond_A": 2.013, "shortest_bond_A": 1.984, "coordination": 5.9, "largest_shift_A": 0.0, "mean_PBEsol_born_charge_along_a_b_c_e": [3.79, 4.33, 3.76]}, "O": {"largest_shift_A": 0.49, "mean_PBEsol_born_charge_along_a_b_c_e": [-2.75, -2.72, -2.74]}}, "framework's_bonds": {"ideal": 48, "lost": 0, "new": 0}, "valence_edge": {"over_the_mean_potential_at_the_oxygen_cores_eV": 121.83, "elements'_shares": {"O": 0.96}}, "conduction_edge": {"over_the_mean_potential_at_the_oxygen_cores_eV": 125.31, "elements'_shares": {"Nb": 0.61, "Hf": 0.22, "O": 0.14}}}, "changes": {"from": "perovskite SrHfO₃, stress-free", "1000 over the mean static permittivity": {"r²SCAN+rVV10": -6.6, "PBEsol": -5.4, "LDA": -5.2, "methods_agree_on_the_sign": "yes"}, "the permittivity between fields of ±1 MV/cm along the most polarisable axis": {"r²SCAN+rVV10": 6.3, "PBEsol": 6.1, "LDA": 4.6, "methods_agree_on_the_sign": "yes"}, "the gap, in eV": {"r²SCAN+rVV10": -1.3, "PBEsol": -1.08, "LDA": -1.01, "HSE06": -1.31, "dielectric-dependent hybrid": -1.36, "methods_agree_on_the_sign": "yes"}}, "r²SCAN+rVV10_structure": {"cell_A": [[8.083, 0.004, -0.001], [0.004, 8.096, -0.002], [-0.001, -0.002, 8.08]], "fractional_positions": {"Sr": "0.9923 0.9940 0.0026; 0.0045 0.9905 0.5158; 0.0139 0.5104 0.9870; 0.0139 0.5085 0.4959; 0.4861 0.9915 0.0041; 0.4861 0.9896 0.5130; 0.4955 0.5095 0.9842; 0.5077 0.5060 0.4974", "Hf": "0.2500 0.2500 0.2500; 0.2500 0.7500 0.2500; 0.7500 0.2500 0.2500; 0.7500 0.2500 0.7500; 0.7500 0.7500 0.2500; 0.7500 0.7500 0.7500", "Nb": "0.2500 0.2500 0.7500", "Ga": "0.2500 0.7500 0.7500", "O": "0.2859 0.2692 0.9938; 0.0013 0.2941 0.2140; 0.2092 0.0009 0.2264; 0.2141 0.2308 0.5062; 0.0061 0.2306 0.7844; 0.2693 0.0076 0.7656; 0.2661 0.7311 0.9943; 0.0002 0.7045 0.2328; 0.2908 0.4991 0.2736; 0.2339 0.7689 0.5057; 0.0056 0.7675 0.7651; 0.2307 0.4924 0.7344; 0.7178 0.2034 0.9987; 0.4987 0.2059 0.2860; 0.8000 0.9999 0.2851; 0.7822 0.2966 0.5013; 0.4939 0.2694 0.7156; 0.7373 0.0009 0.7018; 0.7349 0.7954 0.9999; 0.4998 0.7955 0.2672; 0.7000 0.5001 0.2149; 0.7651 0.7046 0.5001; 0.4944 0.7325 0.7349; 0.7627 0.4991 0.7982"}}, "run_times": ["a search with the learned potential PET-MAD (40 atoms): 253 s on 16 vCPUs (AMD EPYC).", "PBEsol relaxation in VASP, 4 runs (40 atoms): 281 to 676 s each on 32 vCPUs (AMD EPYC, Intel Xeon).", "PBEsol forces on displaced atoms in VASP, 8 runs (40 atoms): 941 to 2,864 s each on 32 vCPUs (AMD EPYC, Intel Xeon).", "r²SCAN+rVV10 relaxation in VASP, 2 runs (40 atoms): 1,113 to 1,417 s each on 32 vCPUs (AMD EPYC).", "PBEsol permittivity and Born charges by perturbation theory in VASP, 2 runs (40 atoms): 1,259 to 2,071 s each on 32 vCPUs (AMD EPYC).", "r²SCAN+rVV10 forces on displaced atoms in VASP, 9 runs (40 atoms): 808 to 1,512 s each on 32 vCPUs (AMD EPYC).", "r²SCAN+rVV10 forces on a crystal that slides across the grid in VASP, 3 runs (40 atoms): 310 to 1,831 s each on 16 vCPUs (AMD EPYC, Intel Xeon).", "r²SCAN+rVV10 relaxation under constant forces in VASP, 2 runs (40 atoms): 782 to 1,421 s each on 32 vCPUs (AMD EPYC, Intel Xeon).", "r²SCAN+rVV10 levels on a fine mesh in VASP (40 atoms): 1,089 s on 32 vCPUs (Intel Xeon).", "PBEsol relaxation under constant forces in VASP (40 atoms): 464 s on 32 vCPUs (Intel Xeon).", "PBEsol levels on a fine mesh in VASP, 2 runs (40 atoms): 769 to 1,190 s each on 32 vCPUs (AMD EPYC).", "LDA relaxation in VASP (40 atoms): 729 s on 32 vCPUs (AMD EPYC).", "LDA forces on displaced atoms in VASP, 4 runs (40 atoms): 325 to 1,783 s each on 32 vCPUs (AMD EPYC, Intel Xeon).", "LDA permittivity and Born charges by perturbation theory in VASP (40 atoms): 1,565 s on 32 vCPUs (AMD EPYC).", "LDA relaxation under constant forces in VASP (40 atoms): 423 s on 32 vCPUs (AMD EPYC).", "LDA levels on a fine mesh in VASP (40 atoms): 516 s on 32 vCPUs (AMD EPYC).", "HSE06 single point in VASP (40 atoms): 1,731 s on 32 vCPUs (AMD EPYC).", "dielectric-dependent hybrid single point in VASP (40 atoms): 1,253 s on 32 vCPUs (AMD EPYC)."]}